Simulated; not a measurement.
{"formula": "HgGa2S4", "space_group": "I-4", "property": "relaxed structure and ground state", "method": {"name": "optB86b-vdW", "program": "VASP 6.6.1", "in_general": "The crystal is relaxed with density functional theory in VASP, a plane-wave PAW code, using optB86b-vdW, a nonlocal van der Waals functional, with spin. DFT starts from a learned potential's guess (PET-MAD or PET-OMat) where that lies near the starting structure, and from the starting structure too where the guess goes far. A few collinear magnetic orders are tried wherever a moment survives, and the relaxation keeps the starting symmetry unless such an order lowers it. All this is at 0 K, for perfectly ordered crystals, without zero-point energy, spin–orbit coupling or a Hubbard U. VASP gives the energies, forces and stresses, and our own optimiser moves the atoms and the cell, with the stress corrected for the finite cutoff."}, "values": {"volume_Å3_per_atom": 22.62, "density_g_per_cm3": 4.91, "formation_energy_eV_per_atom": -0.575, "band_gap_eV": 1.55, "least_direct_gap_eV": 1.55, "magnetic_order": "none"}, "structure": {"cell": {"a": 5.55, "c": 10.282}, "sites": [["Hg", "2a", 0, 0, 0], ["Ga", "2b", 0, 0, 0.5], ["Ga", "2c", 0, 0.5, 0.25], ["S", "8g", 0.2241, 0.2348, 0.6397]], "relaxed_in": "optB86b-vdW", "starting_structure": "a measured one from the Crystallography Open Database", "before_relaxation": {"space_group": "I-4", "cell": {"a": 5.511, "c": 10.239}, "sites": [["Hg", "2a", 0, 0, 0], ["Ga", "2b", 0, 0, 0.5], ["Ga", "2c", 0, 0.5, 0.25], ["S", "8g", 0.2282, 0.2325, 0.6374]]}}, "measured": ["Measured at an unlisted temperature: a = 5.511 Å and c = 10.239 Å (Schwer and Krämer, Zeitschrift für Kristallographie 190, 103, 1990; COD 8104319). The relaxed volume is 1.9% larger. In the measured cell, the relaxed fractional coordinates put every atom within 0.04 Å of its measured place."], "notes_on_the_results": {"notes": ["Relaxed HgGa₂S₄: space group I-4, 7 atoms in the primitive cell, 22.62 Å³ per atom, 4.91 g/cm³", "Neighbours: Hg has 4 S at 2.56 Å [HgS₄ tetrahedron]. Ga1 has 4 S at 2.30 Å [GaS₄ tetrahedron, angles 103 to 113°]. Ga2 has 4 S at 2.31 Å [GaS₄ tetrahedron, angles 104 to 121°]. S has 2 Ga at 2.30 and 2.31 Å (110° apart) and 1 Hg at 2.56 Å. The shortest Hg–Ga distance is 3.78 Å and Ga–Ga 3.78 Å.", "Formation energy: −0.575 eV per atom, from β-Hg (space group I4/mmm; optB86b-vdW puts this form 20 meV per atom lower than α-Hg), α-Ga (space group Cmce) and orthorhombic S₈ (space group Fddd).", "Magnetism: no moments survive from a start with parallel spins.", "Band gap (optB86b-vdW): 1.55 eV, direct, at Γ."]}, "run_times": {"this_calculation": ["VASP, optB86b-vdW single point, 2 runs (7 atoms): 38 s (128 k-points) and 45 s (32 k-points, spin-polarised, light settings) on 16 vCPUs.", "The learned potential PET-OMat, finite-difference Hessian to precondition DFT's relaxation (7 atoms): 10 s on 4 vCPUs (Intel Xeon).", "VASP, optB86b-vdW relaxation (7 atoms, 32 k-points, 3 steps): 61 s on 16 vCPUs (AMD EPYC).", "VASP, optB86b-vdW single point with band energies (7 atoms, 4×4×4 k-mesh, bands at 83 k-points): 62 s on 16 vCPUs (Intel Xeon).", "Together these used 56 vCPU-minutes."]}}